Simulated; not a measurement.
{"formula": "FeAl2S4", "space_group": "I-4", "property": "magnetic ordering temperature, exchange couplings and magnons", "method": {"name": "r²SCAN fit to collinear orders' energies, with a classical Monte Carlo", "program": "The DFT code and UppASD 6.0.2", "known_error": "On insulators in our tests, it came within a quarter of the measured ordering temperature for 8 of 17, and was mostly too high."}, "notes": ["These values belong to the calculated collinear order, which may well not be the real one, and another order would have others.", "The couplings are from the energies of collinear orders, with the relaxed crystal held. 12 runs were made, in cells of up to 28 atoms. The k-meshes have 32 to 64 points.", "The Curie–Weiss temperature is much rougher than an ordering temperature, and can have the wrong sign where couplings compete.", "A coupling's neighbours are the number of such pairs that an atom of its first site has, on average.", "With the same couplings, quantum spins S would have mean-field and Curie–Weiss temperatures (S + 1)/S times as large as these classical ones.", "For Cr, Mn, Fe and Ni, r²SCAN's couplings are about 1.2 to 2.2 times too strong (judging by Alaei et al., arXiv:2504.15764). Classical spins order too low, which partly hides that in the temperature.", "The remaining notes are on the crystal's structure and ground state.", "r²SCAN can choose the wrong magnetic order, or give one to a crystal that really has none."], "caution": "Some of these results are doubtful; see the notes after them.", "structure": {"cell": {"a": 5.392, "c": 10.174}, "sites": [["Fe", "2a", 0, 0, 0], ["Al", "2b", 0, 0, 0.5], ["Al", "2c", 0, 0.5, 0.25], ["S", "8g", 0.2403, 0.2463, 0.3724]], "relaxed_in": "r²SCAN", "starting_structure": "a calculated one from the Alexandria database"}, "values": {"neel_temperature_K": null, "mean_field_temperature_K": null, "curie_weiss_temperature_K": -8.0, "model_keeps_the_order": null, "magnon_bandwidth_meV": null, "mean_spins_with_what_they_induce_μB": {"Fe": 4.0}, "chief_couplings": [{"pair": "Fe–Fe", "distance_Å": 5.39, "neighbours": 4, "spins": "half opposed", "J_meV": -0.48}, {"pair": "Fe–Fe", "distance_Å": 6.36, "neighbours": 8, "spins": "half opposed", "J_meV": 0.22}, {"pair": "Fe–Fe", "distance_Å": 7.63, "neighbours": 4, "spins": "opposed", "J_meV": -0.46}]}, "ground_state": {"method": "r²SCAN", "program": "dft", "energy_above_hull_meV_per_atom": 0, "magnetic_order": "antiferromagnetic"}, "notes_on_the_results": {"notes": ["They are fitted to E = −Σ J e·e over pairs of unit vectors, so a positive J favours parallel spins. There are 3 couplings, out to 7.6 Å, which take in those of longer bonds. The fit misses the energies by 0.06 meV per spin, where those energies span 3.7 meV per spin. So large a misfit could hide weak couplings that matter, so the results are rough.", "All of one atom's couplings add up to: Fe +1.86 meV. In such a sum each counts as positive where it favours this order. In the model, parallel spins lie 2.0 meV per spin above this order, with the structure held.", "Cooled in UppASD, the model ends in a spiral or canted state, 0.07 meV per spin below this order. That gain is 6.5% of the cooled state's energy. In that state the Fe–Fe pairs at 6.36 Å that are opposed in this order have a mean cosine of +0.17, and the Fe–Fe pairs at 6.36 Å that are parallel in this order have a mean cosine of +0.17. The gain is under twice what the fit misses its own energies by, so it doesn't show which state is really lower.", "In a classical Monte Carlo (UppASD) the cooled state orders at 3.8 K, against 7.7 K in mean field. Since that state isn't the collinear order that was calculated, neither of its temperatures is given as a value.", "The remaining notes are on the crystal's structure and ground state.", "Without a U, the gap in r²SCAN of a compound with moments on an open d shell can be several times too narrow."]}, "run_times": {"this_property": ["r²SCAN single point, 8 runs (spin-polarised): from 12 s (14 atoms, 60 k-points) to 75 s (28 atoms, 40 k-points) on 16 vCPUs, summing to 5.0 min.", "r²SCAN single point, 4 runs (14 atoms, spin-polarised): from 19 s to 49 s (both of those: 60 k-points) on 4 vCPUs, summing to 2.1 min.", "UppASD, classical Heisenberg Monte Carlo temperature scan with the model's ground state (2 spins and 16 couplings per cell, supercells of some thousands of spins): 20 s on 16 vCPUs (Intel Xeon).", "Together these used 93 vCPU-minutes."]}}